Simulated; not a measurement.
{"formula": "Ag4AuBr5", "space_group": "R3m", "property": "electric field gradients and quadrupole couplings", "method": {"name": "r²SCAN+rVV10", "program": "dft", "known_error": "These runs use's own PAW data, which differ from the ground state's."}, "notes": ["The gradients are for atoms at rest. Vzz is the tensor's principal value of largest size. A coupling is the size of eQVzz/h, for the isotope's tabulated quadrupole moment Q (Stone, IAEA, INDC(NDS)-0833, 2021). A site's number counts its element's sites in the structure's order.", "Spin–orbit coupling is left out, which can move the gradients at and beside Au. In our tests it moved some heavy elements' by next to nothing, and Bi's in Bi₂Se₃ by over half.", "The remaining notes are on the crystal's structure and ground state.", "The ground state's two gaps alone don't show whether spin–orbit coupling has inverted the bands.", "r²SCAN+rVV10 puts Cu's and Ag's filled d levels too high, so such a compound's gap is typically 1 to 2 eV too narrow, and can close.", "With spin–orbit coupling a gap in r²SCAN+rVV10 is usually too narrow, unless the bands are inverted, so it needn't be nearer the real one than the gap without."], "structure": {"cell": {"a": 4.483, "c": 49.907}, "sites": [["Ag", "3a", 0, 0, 0], ["Ag", "3a", 0, 0, 0.1984], ["Ag", "3a", 0, 0, 0.4003], ["Ag", "3a", 0, 0, 0.5991], ["Au", "3a", 0, 0, 0.7938], ["Br", "3a", 0, 0, 0.0553], ["Br", "3a", 0, 0, 0.2536], ["Br", "3a", 0, 0, 0.4559], ["Br", "3a", 0, 0, 0.6544], ["Br", "3a", 0, 0, 0.8524]], "relaxed_in": "r²SCAN+rVV10", "starting_structure": "a calculated one from the Alexandria database"}, "values": {"sites": {"Ag1": {"Vzz_1e21_V_per_m2": 3.29, "asymmetry": 0.0}, "Ag2": {"Vzz_1e21_V_per_m2": 3.24, "asymmetry": 0.0}, "Ag3": {"Vzz_1e21_V_per_m2": 4.02, "asymmetry": 0.0}, "Ag4": {"Vzz_1e21_V_per_m2": 3.39, "asymmetry": 0.0}, "Au": {"Vzz_1e21_V_per_m2": 12.2, "asymmetry": 0.0, "Vzz_axis": "along c", "isotope": "197Au", "quadrupole_coupling_size_MHz": 162, "highest_NQR_line_MHz": 80.8}, "Br1": {"Vzz_1e21_V_per_m2": -7.57, "asymmetry": 0.0, "isotope": "79Br", "quadrupole_coupling_size_MHz": 56.5, "highest_NQR_line_MHz": 28.3}, "Br2": {"Vzz_1e21_V_per_m2": -7.3, "asymmetry": 0.0, "isotope": "79Br", "quadrupole_coupling_size_MHz": 54.5, "highest_NQR_line_MHz": 27.3}, "Br3": {"Vzz_1e21_V_per_m2": -26.3, "asymmetry": 0.0, "isotope": "79Br", "quadrupole_coupling_size_MHz": 196, "highest_NQR_line_MHz": 98.2}, "Br4": {"Vzz_1e21_V_per_m2": -7.39, "asymmetry": 0.0, "isotope": "79Br", "quadrupole_coupling_size_MHz": 55.2, "highest_NQR_line_MHz": 27.6}, "Br5": {"Vzz_1e21_V_per_m2": -7.18, "asymmetry": 0.0, "isotope": "79Br", "quadrupole_coupling_size_MHz": 53.6, "highest_NQR_line_MHz": 26.8}}}, "ground_state": {"method": "r²SCAN+rVV10", "program": "dft", "energy_above_hull_meV_per_atom": 136, "magnetic_order": "none"}, "notes_on_the_results": {"notes": ["By Löwdin's projections in the DFT code, Au's d orbitals hold 9.88 electrons, and dxy + dx²−y² − (dxz + dyz)/2 − dz² is −0.02, with z along the axis of Vzz. These counts move charge from anions to cations, so they compare only between sites with like neighbours, and to about 0.03 electron. A positive imbalance makes Vzz more positive, but uneven p orbitals, which aren't counted, often outweigh it.", "The gradient at Au is less sure than the known error says. Those of linear gold(I) were 11 to 38% too small, and those of square-planar gold(III) up to 1.9 mm/s off, most of all where the measured one is near zero."]}, "run_times": {"this_property": ["r²SCAN+rVV10 single point with electric field gradients (10 atoms, 169 k-points): 28 s on 4 vCPUs (Intel Xeon).", "r²SCAN+rVV10 single point (10 atoms, 169 k-points): 76 s on 4 vCPUs (Intel Xeon).", "Together these used 6.9 vCPU-minutes."]}}